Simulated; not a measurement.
{"formula": "Ni3(AsO4)2", "space_group": "P2_1/c", "property": "altermagnetism and spin splitting", "method": {"name": "r²SCAN+U (U = 2.4 eV on Ni)", "program": "dft", "known_error": "Its classing of a given order agreed with a second analysis for all 137 antiferromagnets in our tests, so it is as sure as the calculated order and structure."}, "notes": ["These values belong to the calculated collinear order, which may well not be the real one, and another order would have others.", "The remaining notes are on the crystal's structure and ground state.", "In our tests on oxides of divalent Mn or Ni, the gap in r²SCAN with a U was mostly too narrow, by up to 1.8 eV.", "r²SCAN+U can choose the wrong magnetic order, or give one to a crystal that really has none."], "structure": {"cell": {"a": 5.776, "b": 9.574, "c": 10.203, "beta": 92.88}, "sites": [["Ni", "4e", 0.1162, 0.1348, 0.4657], ["Ni", "4e", 0.358, 0.1364, 0.216], ["Ni", "4e", 0.3614, 0.6228, 0.5578], ["As", "4e", 0.1254, 0.0561, 0.7953], ["As", "4e", 0.3663, 0.6565, 0.8812], ["O", "4e", 0.1139, 0.0044, 0.1325], ["O", "4e", 0.1179, 0.0072, 0.6356], ["O", "4e", 0.1327, 0.2329, 0.8057], ["O", "4e", 0.1553, 0.7326, 0.965], ["O", "4e", 0.368, 0.019, 0.3815], ["O", "4e", 0.3727, 0.5111, 0.3771], ["O", "4e", 0.3839, 0.7251, 0.729], ["O", "4e", 0.3969, 0.2444, 0.5468]], "relaxed_in": "r²SCAN+U (U = 2.4 eV on Ni)", "starting_structure": "a measured one from the Crystallography Open Database"}, "values": {"is_altermagnet": false, "largest_spin_moment_within_a_sphere_μB": 1.71, "best_other_order_less_best_altermagnet_meV_per_magnetic_atom": -2.0}, "ground_state": {"method": "r²SCAN+U", "program": "dft", "energy_above_hull_meV_per_atom": 0, "magnetic_order": "antiferromagnetic"}, "notes_on_the_results": {"notes": ["In the calculated order, spins are parallel out to 2.97 Å, and opposed in all of the Ni1–Ni1 pairs at 3.01 Å and in all of the Ni3–Ni3 pairs at 3.11 Å. An element's sites are numbered as they come in the structure. The real crystal's pattern can be another.", "It isn't an altermagnet, since an inversion takes one spin's atoms to the other's, which makes the two spins' bands the same at every k-point. Of the orders that were searched, the best altermagnet lies 2 meV per Ni higher. That compares the best order of each sort on the structure and k-points of the search's rougher runs, and so leaves out what each gains by relaxing."]}}